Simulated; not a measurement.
{"formula": "La3(SeO3)4F", "space_group": "P6_3mc", "property": "piezoelectric response", "method": {"name": "r²SCAN, from the Berry phases and stresses of strained cells, the Born charges and the vibrations at Γ, at 0 K", "program": "dft", "known_error": "In our tests of r²SCAN on three crystals like wurtzite, d₃₃ was 2 to 20% from the measured one, and a soft crystal's coefficients, or those whose electrons' and atoms' parts largely cancel, can be much further off."}, "notes": ["The remaining notes are on the crystal's structure and ground state.", "The gap in r²SCAN is typically 20 to 30% too narrow, by our tests."], "caution": "Some of these results are doubtful; see the notes after them.", "values": {"largest_longitudinal_e_C_per_m2": null, "largest_longitudinal_d_pC_per_N": null, "largest_shear_d_pC_per_N": null, "size_of_hydrostatic_d_pC_per_N": null, "largest_longitudinal_g_mV_m_per_N": null, "largest_thickness_coupling_k2_percent": null, "largest_shear_thickness_coupling_k2_percent": null, "largest_clamped_film_e31f_C_per_m2": null, "largest_harvesting_figure_GPa": null, "e_C_per_m2": null, "d_pC_per_N": null}, "structure": {"cell": {"a": 10.752, "c": 7.313}, "sites": [["La", "6c", 0.4638, 0.5362, 0], ["Se", "2b", "1/3", "2/3", 0.4265], ["Se", "6c", 0.1567, 0.8433, 0.7675], ["O", "6c", 0.1818, 0.8182, 0.9912], ["O", "6c", 0.4157, 0.5843, 0.3222], ["O", "12d", 0.0841, 0.414, 0.6974], ["F", "2b", "1/3", "2/3", 0.9572]], "relaxed_in": "r²SCAN", "starting_structure": "a guess, made by putting other elements into another crystal's structure, and relaxing or resizing it with learned potentials"}, "ground_state": {"method": "r²SCAN", "program": "dft", "energy_above_hull_meV_per_atom": 0, "magnetic_order": "none"}, "notes_on_the_results": {"notes": ["No reliable coefficients were found. The lowest vibration at Γ has a frequency of 14i cm⁻¹, which is within its error of zero, so the calculation can't tell whether the crystal would distort. That vibration's kinetic energy is 39% La, 37% Se and 24% O."]}, "run_times": {"this_property": ["r²SCAN DFPT Γ-point phonons, permittivity and Born charges with their ground state (40 atoms, 36 k-points, further k-points of its own for the field's response): 2.9 min on 16 vCPUs (AMD EPYC)."]}}